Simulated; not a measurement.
{"material": "amorphous Y₀.₉Ca₀.₁O₁.₄₅ on GaN", "family": "amorphous insulators on GaN and silicon carbide", "design": {"channel": "GaN", "host": "Y", "guest": "Ca", "share": 0.1, "nitrogen": 0}, "what": "one cell of amorphous Y₀.₉Ca₀.₁O₁.₄₅", "formula": "Ca4Y36O58", "method": "Quenched from the melt with the learned potential PET-MAD, which also gave the vibrations, and relaxed with its cell in r²SCAN (our DFT code). The gap with vibrations is from one snapshot, so its difference from the gap at rest is noisy. A gap is at Γ. It passes over one filled level for every 20 anions, and up to as many empty ones that are spread over fewer than ten atoms. The optical permittivity is from r²SCAN in VASP.", "check_against_measurements": {"summary": "Barriers for holes were compared with 18 photoemission values from three groups, mostly of simple oxides on GaN. A change of insulator within one group's values was 0.63 eV off, against 1.03 eV for predicting no change, but among the metal oxides alone it was hardly better than predicting no change. Barriers for electrons failed the same check (1.6 eV off, no better than no change), and oxynitrides, the interface's own dipole and the other properties are unchecked.", "properties": {"barrier for holes": {"bar": "missed, with an error in a change of 0.63 eV, where 0.5 was allowed and predicting no change gives 1.03", "least_change_taken_as_resolved": "0.65 eV"}}, "failed": {"barrier for electrons": "an error in a change of 1.63 eV, against a bar of 0.50 and 1.60 for predicting no change"}}, "known_limit": "Against 12 measured cases on GaN and SiC, ten of this method's conduction edges were within about 0.8 eV, as often high as low. MgO's was about 3 eV too low, and that of an oxide of Al and Ti 1.5 eV too high. So a change in the barrier for electrons between insulators was no better than predicting none.", "caveats": ["By our own rule, a cell is partly crystallised if its cations' strongest Bragg peak is over half a perfect crystal's. Glassy ones have 0.15 to 0.4 of it, and some lie between.", "The hybrid's gaps of these glasses can miss those of real films by about 2 eV either way. Silica's is 9.9 eV against a measured 8.9 (Afanas'ev and Stesmans, 2000), and MgO's barriers on GaN are 2.3 eV for holes and 0.1 for electrons, against a measured 1.2 and 2.8 (Supardan and colleagues, 2019)."], "quench_ps": 13.8, "partly_crystallised": true, "density_g_cm3": 4.649, "optical_permittivity_zz": 3.661, "gap_ev": {"r2scan": 3.516, "hse06": 4.513, "dielectric_dependent_pbe0": 5.451, "dielectric_dependent_pbe0_with_vibrations": 5.444}, "cations": {"Ca": {"anions_around": 5.25, "median_bond_angstrom": 2.365}, "Y": {"anions_around": 5.917, "median_bond_angstrom": 2.277}}, "largest_force_left_ev_angstrom": 0.021, "structure_from_learned_potential": {"lattice_angstrom": [[11.564, 0.0, 0.0], [0.0, 11.564, 0.0], [0.0, 0.0, 11.564]], "sites_fractional": [["O", 0.7543, 0.0642, 0.1877], ["Y", 0.9194, 0.9827, 0.2305], ["Y", 0.5828, 0.5617, 0.2048], ["O", 0.7369, 0.852, 0.8509], ["Y", 0.3312, 0.5328, 0.5273], ["Y", 0.093, 0.5658, 0.6447], ["O", 0.9311, 0.9325, 0.6695], ["O", 0.1847, 0.38, 0.2184], ["Y", 0.5582, 0.2438, 0.7951], ["O", 0.6045, 0.1971, 0.9986], ["O", 0.7418, 0.031, 0.5423], ["O", 0.7555, 0.2612, 0.807], ["O", 0.5227, 0.8579, 0.5616], ["O", 0.2374, 0.4321, 0.6561], ["Y", 0.8322, 0.5683, 0.4871], ["Y", 0.3311, 0.0974, 0.6904], ["O", 0.1102, 0.8967, 0.9119], ["O", 0.5347, 0.0367, 0.326], ["O", 0.917, 0.1868, 0.611], ["Y", 0.8694, 0.6981, 0.1895], ["Y", 0.0293, 0.2979, 0.1223], ["Y", 0.8288, 0.853, 0.5175], ["O", 0.3666, 0.708, 0.42], ["O", 0.0483, 0.6865, 0.7942], ["O", 0.536, 0.6812, 0.0638], ["Y", 0.7045, 0.3716, 0.9802], ["O", 0.1594, 0.5683, 0.4578], ["O", 0.5481, 0.9756, 0.0754], ["O", 0.1559, 0.8841, 0.4918], ["Y", 0.9301, 0.8384, 0.8446], ["O", 0.1927, 0.6918, 0.2156], ["Y", 0.6371, 0.8979, 0.2304], ["O", 0.1144, 0.2501, 0.9632], ["Y", 0.1458, 0.8548, 0.1015], ["O", 0.4121, 0.4001, 0.4043], ["O", 0.6708, 0.5265, 0.3752], ["O", 0.7223, 0.6989, 0.5844], ["Y", 0.0595, 0.0259, 0.5735], ["Ca", 0.5572, 0.8641, 0.756], ["O", 0.757, 0.8419, 0.0968], ["Y", 0.7952, 0.4025, 0.2524], ["Y", 0.2112, 0.346, 0.8238], ["Y", 0.0647, 0.0813, 0.9125], ["O", 0.0574, 0.0379, 0.1095], ["Y", 0.7055, 0.0132, 0.9818], ["Y", 0.4335, 0.5779, 0.9428], ["O", 0.3893, 0.5364, 0.1564], ["Y", 0.3775, 0.7354, 0.2072], ["O", 0.7318, 0.4303, 0.6047], ["O", 0.9162, 0.7178, 0.9973], ["Y", 0.5816, 0.3741, 0.4909], ["Y", 0.8835, 0.3543, 0.6952], ["O", 0.3444, 0.9157, 0.7445], ["O", 0.0315, 0.4315, 0.7864], ["O", 0.9642, 0.4532, 0.5527], ["O", 0.2719, 0.4773, 0.9362], ["Y", 0.3707, 0.364, 0.2315], ["Y", 0.226, 0.7741, 0.8229], ["O", 0.5953, 0.3744, 0.1661], ["Y", 0.1043, 0.7334, 0.3888], ["O", 0.2789, 0.7165, 0.9953], ["O", 0.0104, 0.8188, 0.2299], ["Y", 0.5647, 0.6974, 0.4704], ["O", 0.9393, 0.2847, 0.3113], ["Ca", 0.4235, 0.1029, 0.0072], ["O", 0.3032, 0.9125, 0.1938], ["Y", 0.8396, 0.1713, 0.4385], ["Y", 0.1967, 0.5425, 0.1005], ["Y", 0.6053, 0.1812, 0.2011], ["Ca", 0.0634, 0.4225, 0.3824], ["Y", 0.9605, 0.5541, 0.9142], ["Y", 0.329, 0.8389, 0.5563], ["O", 0.3701, 0.2058, 0.8402], ["O", 0.4008, 0.1828, 0.1887], ["O", 0.5152, 0.5439, 0.5789], ["O", 0.688, 0.2654, 0.3661], ["Y", 0.7001, 0.7057, 0.9692], ["O", 0.9537, 0.0242, 0.4111], ["O", 0.8866, 0.0343, 0.8908], ["Y", 0.64, 0.5542, 0.7248], ["O", 0.5484, 0.6826, 0.8285], ["O", 0.8419, 0.3166, 0.0898], ["O", 0.7898, 0.8286, 0.3337], ["O", 0.2638, 0.6852, 0.658], ["Ca", 0.5534, 0.0516, 0.5192], ["O", 0.3426, 0.0426, 0.505], ["O", 0.7804, 0.5315, 0.8612], ["O", 0.7472, 0.5608, 0.1137], ["O", 0.0249, 0.4821, 0.0708], ["Y", 0.3525, 0.0471, 0.3113], ["O", 0.5533, 0.7378, 0.2868], ["O", 0.5514, 0.4348, 0.8619], ["Y", 0.7945, 0.0773, 0.7225], ["O", 0.9596, 0.7109, 0.5122], ["O", 0.6124, 0.0538, 0.7931], ["O", 0.5179, 0.2279, 0.6114], ["O", 0.1501, 0.1135, 0.7245], ["O", 0.9139, 0.5483, 0.3112]]}, "structure_after_r2scan": {"lattice_angstrom": [[11.769, 0.047, 0.263], [0.047, 11.326, 0.412], [0.263, 0.412, 11.514]], "sites_fractional": [["O", 0.7532, 0.074, 0.2521], ["Y", 0.9215, 0.9886, 0.2194], ["Y", 0.5623, 0.5465, 0.2222], ["O", 0.7385, 0.8513, 0.855], ["Y", 0.3321, 0.5477, 0.5252], ["Y", 0.08, 0.575, 0.6358], ["O", 0.9349, 0.9263, 0.6674], ["O", 0.1736, 0.3718, 0.2321], ["Y", 0.5494, 0.2324, 0.7994], ["O", 0.6076, 0.1728, 0.0204], ["O", 0.7339, 0.0171, 0.5505], ["O", 0.7515, 0.248, 0.805], ["O", 0.5207, 0.8621, 0.5699], ["O", 0.2297, 0.4343, 0.6502], ["Y", 0.8271, 0.5743, 0.475], ["Y", 0.3243, 0.1037, 0.6984], ["O", 0.1051, 0.8918, 0.9149], ["O", 0.5214, 0.009, 0.3271], ["O", 0.9124, 0.178, 0.5932], ["Y", 0.8729, 0.705, 0.1877], ["Y", 0.039, 0.3019, 0.1213], ["Y", 0.8365, 0.8485, 0.5216], ["O", 0.3774, 0.7235, 0.4451], ["O", 0.0408, 0.6795, 0.8007], ["O", 0.5321, 0.6554, 0.0581], ["Y", 0.7072, 0.3481, 0.9715], ["O", 0.166, 0.5673, 0.4432], ["O", 0.5511, 0.9238, 0.0764], ["O", 0.1858, 0.9192, 0.4459], ["Y", 0.9332, 0.8347, 0.8522], ["O", 0.2281, 0.7174, 0.2137], ["Y", 0.6506, 0.8922, 0.2469], ["O", 0.1113, 0.2568, 0.955], ["Y", 0.1591, 0.8732, 0.0991], ["O", 0.4365, 0.4417, 0.3857], ["O", 0.6793, 0.5089, 0.3738], ["O", 0.7241, 0.6918, 0.5917], ["Y", 0.0548, 0.0328, 0.563], ["Ca", 0.5507, 0.8631, 0.7604], ["O", 0.7949, 0.8856, 0.1172], ["Y", 0.8002, 0.419, 0.2333], ["Y", 0.2076, 0.369, 0.8259], ["Y", 0.0609, 0.0874, 0.9026], ["O", 0.0569, 0.0547, 0.1026], ["Y", 0.702, 0.002, 0.9756], ["Y", 0.4417, 0.554, 0.9377], ["O", 0.3871, 0.4884, 0.1283], ["Y", 0.417, 0.7854, 0.1372], ["O", 0.7326, 0.4249, 0.605], ["O", 0.8925, 0.7017, 0.9941], ["Y", 0.5808, 0.3804, 0.5007], ["Y", 0.8859, 0.3427, 0.6851], ["O", 0.3368, 0.9106, 0.7496], ["O", 0.0205, 0.4286, 0.7813], ["O", 0.9594, 0.4597, 0.5475], ["O", 0.2602, 0.5272, 0.9065], ["Y", 0.3468, 0.3542, 0.2591], ["Y", 0.2177, 0.7528, 0.8272], ["O", 0.6316, 0.3681, 0.1612], ["Y", 0.1268, 0.7474, 0.3807], ["O", 0.2964, 0.7365, 0.9974], ["O", 0.0185, 0.8208, 0.2276], ["Y", 0.5651, 0.7114, 0.471], ["O", 0.9279, 0.282, 0.2991], ["Ca", 0.4193, 0.0914, 0.0341], ["O", 0.3126, 0.9557, 0.1528], ["Y", 0.8212, 0.1553, 0.4222], ["Y", 0.2138, 0.5651, 0.1031], ["Y", 0.5981, 0.182, 0.2247], ["Ca", 0.0528, 0.4268, 0.3807], ["Y", 0.9508, 0.5318, 0.9252], ["Y", 0.3311, 0.8521, 0.5652], ["O", 0.365, 0.1954, 0.8563], ["O", 0.4012, 0.183, 0.2135], ["O", 0.5144, 0.5483, 0.5859], ["O", 0.6508, 0.2364, 0.397], ["Y", 0.6989, 0.6857, 0.9658], ["O", 0.942, 0.0027, 0.4111], ["O", 0.8868, 0.035, 0.8876], ["Y", 0.6462, 0.5524, 0.7206], ["O", 0.554, 0.6745, 0.8282], ["O", 0.8679, 0.3599, 0.0561], ["O", 0.7678, 0.7818, 0.3575], ["O", 0.2401, 0.6941, 0.649], ["Ca", 0.5517, 0.0644, 0.513], ["O", 0.3509, 0.06, 0.5146], ["O", 0.7676, 0.5275, 0.872], ["O", 0.7367, 0.5876, 0.1394], ["O", 0.0522, 0.4979, 0.0733], ["Y", 0.3401, 0.0273, 0.3264], ["O", 0.5416, 0.7338, 0.2751], ["O", 0.5527, 0.4162, 0.8648], ["Y", 0.7913, 0.0645, 0.7193], ["O", 0.9739, 0.7126, 0.5091], ["O", 0.61, 0.0469, 0.8033], ["O", 0.5008, 0.2283, 0.624], ["O", 0.1406, 0.1091, 0.7137], ["O", 0.9175, 0.5488, 0.3036]]}, "run_times": ["r²SCAN and HSE06 on the channel's crystal in our DFT code (4 atoms): 11 s on 16 vCPUs (Intel Xeon).", "melt, quench and vibrations of the glass with PET-MAD, 6 runs (98 atoms): 1,443 to 2,080 s each on 4 vCPUs (AMD EPYC).", "r²SCAN relaxation of the glass in our DFT code, 6 runs (98 atoms): 178 to 761 s each on 16 vCPUs (Intel Xeon).", "levels of the glass in our DFT code, once with HSE06 and twice with dielectric-dependent PBE0, 6 runs (98 atoms): 370 to 592 s each on 16 vCPUs (Intel Xeon).", "melt and quench of the insulator on the channel with PET-MAD, 10 runs (280 atoms): 638 to 1,789 s each on 16 vCPUs (AMD EPYC, Intel Xeon).", "r²SCAN relaxation of the stack in our DFT code, 10 runs (370 atoms): 399 to 943 s each on 16 vCPUs (Intel Xeon)."]}